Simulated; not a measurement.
{"formula": "CoGa0.233Zr0.767", "space_group": "Pm-3m", "property": "random alloy", "of": {"alloy": "CoGa1-xZrx", "x": 0.767}, "method": {"name": "r²SCAN on a special quasirandom cell of 60 atoms, at 0 K and without the entropy of mixing", "program": "The DFT code, and icet 4.0 for the arrangement", "known_error": "We have no test on such alloys, and in our tests on eight alloys of two metals, the mixing energy missed the measured or fitted one by 17 meV per atom on average, and by 48 in Cu–Au."}, "notes": ["In our tests on small cells of metals, the k-points left errors of up to 4 meV per atom in the mixing energy. That couldn't be checked here, and the error may be larger.", "In our tests on metals, r²SCAN made strong magnets' moments 14% too large on average, and gave moments to many that have no magnetic order, which can also shift a mixing energy.", "The distances are means over each shared site's 8 nearest atoms.", "r²SCAN puts the magnetic metals Cr, Fe and Co too low in energy beside many of their compounds, so one that has been made can seem unstable, most of all where that element is among its competing phases. In our tests, the formation energies of CoSb, Co₂P, Zr₂Co, HfCo₂, FeGe, FeSi and Cr₃Si lay about 0.1 to 0.2 eV per atom above measured ones, but those of Pt's alloys with Cr or Fe (CrPt₃, FePt, FePt₃ and Fe₃Pt) lay about as far below."], "caution": "Some of these results are doubtful; see the notes after them.", "values": {"mixing_energy_meV_per_atom": -10.2, "interaction_parameter_eV_per_shared_site": -0.114, "formation_energy_eV_per_atom": -0.298, "net_spin_moment_μB_per_atom": 0.4, "mean_sizes_of_spin_moments_in_atomic_spheres_μB": {"Co": 1.27, "Zr": 0.23}, "density_g_per_cm3": 7.83, "volume_Å3_per_atom": 15.4, "volume_above_vegards_law_percent": 0.7, "mean_nearest_neighbour_distances_Å": {"Co–Ga": 2.69, "Co–Zr": 2.72}}, "structure": {"cell": {"a": 3.134}, "sites": [["Co", "1a", 0, 0, 0], [{"Ga": 0.233, "Zr": 0.767}, "1b", 0.5, 0.5, 0.5]], "relaxed_in": "r²SCAN", "starting_structure": "one between the relaxed CoGa and ZrCo, both begun in the structure of CoGa, which is a measured one from the Crystallography Open Database"}, "ground_state": {"method": "r²SCAN", "program": "dft", "energy_above_hull_meV_per_atom": 74}, "notes_on_the_results": {"notes": ["Those differ slightly, which adds to the error of any difference between the runs, and can by itself fail a check.", "Among measured and predicted phases the hull is of ZrCo (Pm-3m) and Co2ZrGa (Fm-3m), and lies 84 meV per atom below the end members in this structure, from which the mixing energy is taken.", "The cell's spins were started in the ferromagnetic order that was found for ZrCo. Another cell, which was started in CoGa's order, gave a mixing energy of 15.3 meV per atom, at x = 0.767. No other start was tried, so a lower state may exist, and a real alloy's spins may be disordered. The mixing energy is taken from each end member's own lowest state, which for CoGa is antiferromagnetic.", "Of its spins, 22 of the 22 on Zr ended against the net moment, and none had turned over.", "The structure is the supercell's average, in CoGa's symmetry, and the atoms lie up to 0.16 Å from its sites. A learned potential took the relaxation's first steps, and DFT finished it.", "The formation energy is relative to ferromagnetic fcc Co (lower in r²SCAN than its usual form), α-Ga and ω-Zr (lower in r²SCAN than its usual form)."]}, "run_times": {"this_property": ["r²SCAN single point, 8 runs: from 3 s (2 atoms, 500 k-points, spin-polarised) to 40 s (8 atoms, 864 k-points, spin-polarised, light settings) on 4 vCPUs, summing to 88 s.", "r²SCAN relaxation, 6 runs (spin-polarised): from 5 s (2 atoms, 3,456 k-points, 5 steps) to 57 s (4 atoms, 4,320 k-points, 5 steps) on 4 vCPUs, summing to 2.3 min.", "r²SCAN single point with band energies (4 atoms, 4,536 k-points, bands at 369 k-points, spin-polarised): 20 s on 16 vCPUs (Intel Xeon).", "The learned potential PET-OMat, first guess at the structure, which DFT may not use (2 atoms): 7 s on 4 vCPUs (AMD EPYC).", "r²SCAN single point, 12 runs: from 3 s (2 atoms, 256 k-points, spin-polarised) to 25 s (4 atoms, 1,024 k-points, spin-polarised, light settings) on 4 vCPUs (Intel Xeon), summing to 2.3 min.", "r²SCAN single point, 6 runs (spin-polarised): from 36 s (2 atoms, 3,600 k-points) to 9.2 min (60 atoms, 120 k-points) on 16 vCPUs (Intel Xeon), summing to 20 min.", "r²SCAN relaxation, 4 runs (2 atoms, spin-polarised): from 8 s (11×11×11 k-mesh, 2 steps) to 11 s (6,912 k-points, 4 steps) on 4 vCPUs (Intel Xeon), summing to 37 s.", "r²SCAN relaxation, 4 runs (spin-polarised): from 12 s (8 atoms, 256 k-points, 6 steps) to 20 min (60 atoms, 48 k-points, 4 steps) on 16 vCPUs (Intel Xeon), summing to 28 min.", "r²SCAN single point, 2 runs (2 atoms, spin-polarised): 3 s (256 k-points) and 7 s (2,048 k-points, light settings) on 4 vCPUs (Intel Xeon).", "r²SCAN single point with band energies (2 atoms, 6,912 k-points, bands at 231 k-points, spin-polarised): 15 s on 4 vCPUs (Intel Xeon).", "The learned potential PET-OMat, relaxations of the shaken end members, with the choice of their supercell, 2 runs (60 atoms): 18 s each on 4 vCPUs (AMD EPYC).", "icet and the learned potential PET-OMat, search for a special quasirandom structure, and its relaxation to start DFT from, 2 runs (60 atoms): 27 to 29 s each on 4 vCPUs (AMD EPYC).", "Together these used 13 vCPU-hours.", "Its runs, timed or not, include those on its pure end members."]}}